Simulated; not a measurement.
{"formula": "Ni4Pt5Zn", "space_group": "P4/mmm", "property": "orbital make-up of the electronic states", "method": {"name": "r²SCAN, with Löwdin's projections of the states", "program": "our DFT code", "known_error": "In our tests on 61 crystals, our DFT code and VASP agreed within 0.05 eV on a centre and 1 point on a share nine times in ten, but another choice of orbitals often changes a share by 10 to 60% of itself, and typically moves a centre by 0.1 eV, or by 0.3 for an early metal's d and 0.7 for a metal's p."}, "notes": ["Our DFT code projects the states on free atoms' orbitals, made orthogonal by Löwdin's method, and our own script averages over energy, so counts and shares are approximate.", "A shell's centre is the mean energy of the middle 80% of its filled states, over all its element's atoms, and its marks are the means around their 10% and 90% points. Its count includes its share of the bonds, so a formally empty shell has one too.", "In our tests against measurement (in arXiv:1505.05245 and arXiv:2007.11150), r²SCAN put the d states of Zn and Cd 1.6 to 3.2 eV too high.", "Energies are from the Fermi level, and states are counted down to −12 eV, or −17 for Zn 3d. A shell may have gaps between its marks, so its centre is a mean and needn't be a level. Weight in a distant band can pull a mark far out, and the centre too.", "Densities of states are of both spins, and are converged to about 5%, except beside narrow peaks and in dips. Those at the Fermi level are averaged over about 0.1 eV, so beside a steep edge they take in its tail.", "The rest of the states lies in shells that aren't named, such as most elements' outer s, or in no orbital, as between the atoms. Most metals' empty p shells aren't projected on, so their neighbours' counts and shares take in part of that weight.", "These states are calculated without spin–orbit coupling, which would split Pt 5d.", "The remaining notes are on the crystal's structure and ground state.", "r²SCAN can give a metal moments that are too large, or that the real one lacks, and can choose the wrong order."], "caution": "The crystal's structure or ground state is in some doubt; see the notes after the results.", "structure": {"cell": {"a": 2.737, "c": 17.804}, "sites": [["Ni", "2g", 0, 0, 0.099], ["Ni", "2g", 0, 0, 0.2971], ["Pt", "1c", 0.5, 0.5, 0], ["Pt", "2h", 0.5, 0.5, 0.1983], ["Pt", "2h", 0.5, 0.5, 0.3962], ["Zn", "1b", 0, 0, 0.5]], "relaxed_in": "r²SCAN", "starting_structure": "a calculated one from the Alexandria database"}, "values": {"filled_shells": {"Ni 3d": {"electrons_per_atom": 8.7, "centre_eV": -2.06, "lower_mark_eV": -4.4, "upper_mark_eV": -0.5}, "Pt 5d": {"electrons_per_atom": 9.1, "centre_eV": -3.62, "lower_mark_eV": -5.9, "upper_mark_eV": -1.1}, "Zn 3d": {"electrons_per_atom": 10.0, "centre_eV": -7.44, "lower_mark_eV": -7.9, "upper_mark_eV": -6.2}}, "states_at_the_fermi_level_per_eV_per_atom": 0.81, "mean_states_per_eV_per_atom_in_ranges_from_the_fermi_level": {"−1.5 to 0 eV": 1.45, "−0.3 to 0 eV": 0.95, "0 to 0.3 eV": 0.77, "0 to 1.5 eV": 0.54}, "shares_at_the_fermi_level_percent": {"Ni 3d": 59, "Pt 5d": 29, "the rest": 12}, "states_at_the_fermi_level_per_eV_per_atom_of_its_element": {"Ni 3d": 1.19, "Pt 5d": 0.47, "Zn 3d": 0.011}}, "ground_state": {"method": "r²SCAN", "program": "our DFT code", "energy_above_hull_meV_per_atom": 13, "magnetic_order": "ferromagnetic", "kind_of_order_is_decided_in_this_method": false}, "notes_on_the_results": {"notes": ["Within 1.5 eV of the Fermi level the density of states, per eV and atom and averaged over about 0.1 eV, is highest (2.04) at −1.30 eV. Within 1.5 eV of the Fermi level it is lowest (0.22) at the upper end of that range.", "The remaining notes are on the crystal's structure and ground state.", "The magnetic order is undecided, since the lowest states are too close to rank with confidence."]}, "run_times": {"this_property": ["Our DFT code, r²SCAN single point with density of states (10 atoms, 507 k-points, 2,304-point k-mesh for the density of states, spin-polarised): 50 s on 16 vCPUs (AMD EPYC)."]}}